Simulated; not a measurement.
{"formula": "Mn2FeAs2", "space_group": "Ibam", "property": "electric field gradients and quadrupole couplings", "method": {"name": "r²SCAN", "program": "dft", "known_error": "In our tests on 74 crystals, none a known magnet or with a U, 83 quadrupole couplings lay typically 10% from the measured ones, but small ones can be far off, and in four salts with nearly degenerate d orbitals Fe's Mössbauer splittings were mostly 1.6 to 3 times too large."}, "notes": ["The gradients are for atoms at rest. Vzz is the tensor's principal value of largest size. A coupling is the size of eQVzz/h, for the isotope's tabulated quadrupole moment Q (Stone, IAEA, INDC(NDS)-0833, 2021).", "The gradients are those of the magnetic state, whose order, uneven filling of the orbitals or slight distortion can give a site a gradient or an asymmetry that the structure's symmetry forbids. Where it makes a site's atoms differ, the largest is given. An NQR line leaves out the hyperfine field of that order, which would split it.", "The remaining notes are on the crystal's structure and ground state.", "r²SCAN puts the magnetic metals Cr, Fe and Co too low in energy beside many of their compounds, so one that has been made can seem unstable, most of all where that element is among its competing phases.", "r²SCAN can give a metal moments that are too large, or that the real one lacks, and can choose the wrong order.", "r²SCAN's large moments on Mn made several metals' volumes over 5% too large in our tests."], "caution": "Some of these results are doubtful; see the notes after them.", "structure": {"cell": {"a": 6.159, "b": 10.678, "c": 5.192}, "sites": [["Mn", "8j", 0.1732, 0.375, 0], ["Fe", "4a", 0, 0, 0.25], ["As", "8j", 0.2517, 0.1306, 0]], "relaxed_in": "r²SCAN", "starting_structure": "a calculated one from the Alexandria database"}, "values": {"sites": {"Mn": {"Vzz_1e21_V_per_m2": 2.13, "asymmetry": 0.01, "isotope": "55Mn", "quadrupole_coupling_size_MHz": 17.0, "highest_NQR_line_MHz": 5.11}, "Fe": {"Vzz_1e21_V_per_m2": -6.07, "asymmetry": 0.51}, "As": {"Vzz_1e21_V_per_m2": 1.21, "asymmetry": 0.57, "Vzz_axis": "towards a neighbouring Mn", "isotope": "75As", "quadrupole_coupling_size_MHz": 9.09, "highest_NQR_line_MHz": 4.79}}}, "ground_state": {"method": "r²SCAN", "program": "dft", "energy_above_hull_meV_per_atom": 44, "magnetic_order": "ferrimagnetic", "kind_of_order_is_decided_in_this_method": false}, "notes_on_the_results": {"notes": ["By Löwdin's projections, As's p orbital along the axis of Vzz holds 1.43 electrons, and the two across it 1.42 each on average. These counts move charge from anions to cations, so they compare only between sites with like neighbours, and to about 0.03 electron. In our tests an imbalance of under 0.2 electron followed the gradient poorly.", "At Mn and Fe, a coarser mesh of k-points may change the gradient by up to a quarter, or by 0.04 × 10²¹ V/m² where it is small.", "The remaining notes are on the crystal's structure and ground state.", "The magnetic order is undecided, since the lowest states are too close to rank with confidence."]}, "run_times": {"this_property": ["r²SCAN single point with electric field gradients, 2 runs (10 atoms, spin-polarised): 36 s (1,152 k-points) and 3.0 min (2,400 k-points) on 16 vCPUs.", "r²SCAN single point (10 atoms, 576 k-points, spin-polarised): 55 s on 16 vCPUs (Intel Xeon).", "Together these used 72 vCPU-minutes."]}}